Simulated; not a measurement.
{"formula": "La2AuGa7", "space_group": "P-4m2", "property": "relaxed structure and formation energy", "method": {"name": "r²SCAN", "program": "dft", "known_error": "On alloys and other crystals with few anions or none in our tests, it missed measured formation enthalpies by 0.05 eV per atom and volumes by 1.5% on average. Its competing phases and elements may have used any of our builds. Put on one zero, their energies agreed within 0.13 meV per atom in nine of ten, but about one magnetic run in fifty ended in another state."}, "notes": ["A learned potential took the relaxation's first steps, and DFT finished it. No distortion of lower symmetry was looked for, except any that an order of spins or orbitals brings, so the crystal may be unstable against one.", "The values with spin–orbit coupling rest on a further run, with no atom moved. All the others leave it out.", "The hull is built from a list of measured and predicted phases of these elements, in the same method. Most of those were relaxed by a learned potential and then loosely by DFT, which in a few left the potential's cell as it was.", "In our tests the cohesive energies of 22 transition metals missed by 0.4 eV per atom on average, and a compound carries its elements' errors in proportion.", "The states at the Fermi level are averaged over about 0.1 eV.", "A label such as Ga1 counts that element's sites, in the structure's order.", "The formation energy is relative to double hcp La, fcc Au and α-Ga."], "values": {"formation_energy_eV_per_atom": -0.637, "energy_above_hull_meV_per_atom": 17, "cohesive_energy_eV_per_atom": 3.75, "band_gap_eV": 0.0, "states_at_fermi_level_per_eV_per_atom": 0.17, "unenhanced_sommerfeld_coefficient_mJ_per_K2_per_mol_of_atoms": 0.4, "density_g_per_cm3": 7.86, "volume_Å3_per_atom": 20.35, "magnetic_order": "none", "formation_energy_with_spin_orbit_eV_per_atom": -0.643, "band_gap_with_spin_orbit_eV": 0.0, "states_at_fermi_level_with_spin_orbit_per_eV_per_atom": 0.17, "dimensions_of_bonding": 3, "is_polar": false, "nearest_neighbours_Å": {"Ga–Ga": 2.47, "Au–Ga": 2.6, "La–Ga": 3.34}, "neighbours": {"La": "14 Ga at 3.34 to 3.44 Å and 2 Au at 3.41 Å", "Au": "8 Ga (4 at 2.60 and 4 at 3.12 Å) and 4 La at 3.41 Å [distorted cuboctahedron]", "Ga1": "4 Ga at 2.60 Å, 4 Au at 3.12 Å and 4 La at 3.41 Å [distorted cuboctahedron]", "Ga2 and Ga3": "8 Ga (4 at 2.60 and 4 at 3.12 Å) and 4 La at 3.44 Å [distorted cuboctahedron]", "Ga4": "5 Ga (1 at 2.47 and 4 at 2.60 Å) and 4 La at 3.36 Å", "Ga5": "3 Ga (1 at 2.47 and 2 at 2.60 Å), 2 Au at 2.60 Å and 4 La at 3.34 Å"}, "lowest_mixture_of_other_formulas": [{"formula": "LaAuGa3", "space_group": "I4mm", "share_of_atoms": 0.5, "formation_energy_eV_per_atom": -0.729, "structure_is_by_analogy": true}, {"formula": "LaGa3", "space_group": "C2/m", "share_of_atoms": 0.267, "formation_energy_eV_per_atom": -0.682, "structure_is_by_analogy": true}, {"formula": "LaGa6", "space_group": "C2/m", "share_of_atoms": 0.233, "formation_energy_eV_per_atom": -0.419, "structure_is_from": "our own calculations"}], "energy_above_that_mixture_meV_per_atom": 7}, "structure": {"cell": {"a": 4.405, "c": 10.485}, "sites": [["La", "2g", 0, 0.5, 0.2482], ["Au", "1a", 0, 0, 0], ["Ga", "1b", 0.5, 0.5, 0], ["Ga", "1c", 0.5, 0.5, 0.5], ["Ga", "1d", 0, 0, 0.5], ["Ga", "2g", 0, 0.5, 0.6319], ["Ga", "2g", 0, 0.5, 0.8678]], "relaxed_in": "r²SCAN", "before_relaxation": {"source": "a calculated one from the Alexandria database", "space_group": "P-4m2", "cell": {"a": 4.463, "c": 10.476}, "sites": [["La", "2g", 0, 0.5, 0.2481], ["Au", "1a", 0, 0, 0], ["Ga", "1b", 0.5, 0.5, 0], ["Ga", "1c", 0.5, 0.5, 0.5], ["Ga", "1d", 0, 0, 0.5], ["Ga", "2g", 0, 0.5, 0.6315], ["Ga", "2g", 0, 0.5, 0.8684]]}}, "notes_on_the_results": {"notes": ["The crystal lies 17 meV per atom above another structure of this formula, one from the Materials Project in space group P4mm. That structure has a formation energy of −0.654 eV per atom and 20.5 Å³ per atom, and is listed with 10 atoms in its primitive cell. On its own mesh of k-points, that structure's gap is zero in r²SCAN.", "No lower state came from starting with parallel spins.", "It has no gap, as the valence and conduction bands overlap, by at least 0.48 eV.", "With spin–orbit coupling it has no gap, as the valence and conduction bands overlap by at least 0.37 eV. Without it there is none, as they overlap by at least 0.48 eV. The two overlaps come from different k-points, so a change in them needn't all be the coupling's."]}, "run_times": {"relaxation_and_ground_state": ["The learned potential PET-MAD, first guess at the structure, which DFT may not use (10 atoms): 11 s on 4 vCPUs (Intel Xeon).", "r²SCAN single point, 5 runs (10 atoms): from 14 s (192 k-points, light settings) to 26 s (432 k-points) on 4 vCPUs (AMD EPYC), summing to 1.8 min.", "r²SCAN relaxation (10 atoms, 196 k-points, 5 steps): 12 s on 16 vCPUs (AMD EPYC).", "r²SCAN single point with band energies, 2 runs (10 atoms, 256 k-points): 12 s (bands at 121 k-points) and 22 s (bands at 357 k-points) on 16 vCPUs (AMD EPYC).", "r²SCAN single point with band energies, 2 runs (10 atoms, 256 k-points): 27 s (bands at 39 k-points) and 28 s (bands at 36 k-points) on 4 vCPUs (AMD EPYC).", "r²SCAN single point with density of states (10 atoms, 147 k-points, 1,176-point k-mesh for the density of states): 16 s on 16 vCPUs (AMD EPYC).", "r²SCAN+SOC single point with density of states (10 atoms, 147 k-points, 1,176-point k-mesh for the density of states): 38 s on 16 vCPUs (AMD EPYC).", "r²SCAN+SOC single point with band energies (10 atoms, 147 k-points, bands at 14 k-points): 14 s on 16 vCPUs (AMD EPYC).", "Together these used 42 vCPU-minutes."]}}